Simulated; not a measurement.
{"formula": "Cu3(TeO3)Cl3", "space_group": "P-1", "property": "refractive index and optical absorption", "method": {"name": "r²SCAN by independent particles, moved to HSE06's gap, without excitons, local fields, phonons or spin–orbit coupling", "program": "dft", "known_error": "We have no test on magnets, and in our tests on 54 other crystals with direct gaps over 1.2 eV, it missed the refractive index measured below the gap by 3% on average."}, "notes": ["The onsets share the error of HSE06's gap. In our tests on nine magnetic oxides of copper, HSE06's gap was always wider than the measured one, by 1.4 eV on average.", "The remaining notes are on the crystal's structure and ground state.", "r²SCAN can choose the wrong magnetic order, or give one to a crystal that really has none."], "caution": "Some of these results are doubtful; see the notes after them.", "values": {"refractive_index_at_long_wavelengths": 2.34, "electronic_permittivity": 5.58, "refractive_index_at_589_nm": 2.65, "refractive_index_at_589_nm_by_polarisation": {"at 24° from c": 3.2, "at 29° from a": 2.11, "at 19° from b": 2.63}, "birefringence_at_long_wavelengths": 0.777, "birefringence_at_589_nm": 1.094, "abbe_number": null, "onset_of_direct_absorption_at_1_per_μm_eV": 1.77, "onset_above_band_gap_eV": 0.01, "onset_of_direct_absorption_at_10_per_μm_eV": 1.86, "direct_absorption_at_589_nm_per_μm": 28, "efficiency_of_an_ideal_solar_cell_0.5_μm_thick_by_direct_absorption_percent": 27.4}, "structure": {"cell": {"a": 6.262, "b": 6.289, "c": 9.441, "alpha": 80.82, "beta": 75.66, "gamma": 80.94}, "sites": [["Cu", "2i", 0.0292, 0.3874, 0.3633], ["Cu", "2i", 0.2053, 0.3522, 0.9055], ["Cu", "2i", 0.3154, 0.9546, 0.6379], ["O", "2i", 0.0117, 0.8997, 0.663], ["O", "2i", 0.0674, 0.6635, 0.4177], ["O", "2i", 0.3813, 0.9681, 0.4206], ["Te", "2i", 0.2318, 0.8777, 0.2933], ["Cl", "2i", 0.1861, 0.4832, 0.1161], ["Cl", "2i", 0.2656, 0.9971, 0.8799], ["Cl", "2i", 0.3955, 0.5171, 0.6913]], "relaxed_in": "r²SCAN", "starting_structure": "a calculated one from the Open Quantum Materials Database"}, "ground_state": {"method": "r²SCAN", "program": "dft", "energy_above_hull_meV_per_atom": 0, "magnetic_order": "antiferromagnetic"}, "notes_on_the_results": {"notes": ["Every transition is moved up by 1.34 eV, which makes the least direct gap 1.77 eV, as in HSE06. That is also its band gap, to within 0.02 eV.", "The transition across r²SCAN's least direct gap is forbidden or nearly so: its Kane energy 2|p|²/m is under 0.01 eV. No transition at that point up to 3.0 eV higher has a mean Kane energy of 1 eV. But absorption is strong just above that gap, so the transition across the least direct gap doesn't describe the edge.", "Some polarisation reaches 1 per μm at 1.77 eV, and at 1.86 eV all of them do, a spread of 0.09 eV. The first polarisation lies at 22° from c and the last at 26° from a, 89° apart.", "Up to 9 eV, the mean ε₂, smoothed by 0.1 eV, has peaks of 8.9 at 2.0 eV, 1.6 at 3.2 eV, 0.98 at 3.8 eV and 3.6 at 6.0 eV.", "Light of 589 nm lies above the direct gap, so the index there is the real part of a complex one, which we haven't tested and which can change fast with the wavelength. The mean index doesn't rise from 656 nm to 486, where it is 3.67 and 1.70, so it has no Abbe number.", "The mean indices, the absorption, its onsets and the efficiency are from n and k averaged over the three principal polarisations, whose permittivities are the eigenvalues of the complex tensor. The electronic permittivity is the mean of those eigenvalues in the static limit, and so needn't be the mean index squared. At 589 nm the three polarisations have indices of 2.11, 2.51 and 3.32, and coefficients 4πk/λ of 4.4, 13 and 66 per μm. The principal polarisations aren't all linear here, so their indices differ from those of linear ones, which give the birefringence. The onsets that are given for single polarisations are for linear ones, which needn't be these. Where the polarisations differ much, a real film or powder can be far from their mean, depending on its grains' size and orientation.", "Sunlight (AM1.5G) offers 20.8 mA/cm² above the band gap of 1.76 eV, of which a film 500 nm thick on a mirror, with no reflection at its front, absorbs 20.4. With only the radiative loss of a perfect absorber with that gap, a film's efficiency would be 27.4%. That is as uncertain as the absorption near the edge.", "The shift exceeds the gap that it corrects, so the strength of the absorption near the edge is uncertain. Where that absorption is strong, the index is uncertain too, even at long wavelengths. In a magnet one shift for all transitions is crude, and those within an ion's own shell, which colour many such crystals, are missing. Local fields, which are strong in a molecule or a molecular ion, would lower the index most along its bonds, and can halve the birefringence. If p, d or f levels of Te form a band edge, spin–orbit coupling mixes them, which can brighten a weak or forbidden transition, though not one that parity forbids, and can shrink the spread between polarisations.", "The remaining notes are on the crystal's structure and ground state.", "The ground state's band edges weren't searched for again with spin–orbit coupling, so its gap with that may be too wide.", "Without a U, the gap in r²SCAN of a compound with moments on an open d shell can be several times too narrow."]}, "run_times": {"this_property": ["HSE06 single point with band energies (40 atoms, 12 k-points, bands at 8 k-points, spin-polarised): 1.8 min on 32 vCPUs (AMD EPYC).", "r²SCAN single point with independent-particle optics (40 atoms, 144 k-points, 36-point k-mesh for the optics, 364 bands, k·p interpolation between the k-points, spin-polarised): 4.7 min on 16 vCPUs (AMD EPYC).", "r²SCAN single point with independent-particle optics (40 atoms, 144 k-points, 1 k-point for the optics, 47 empty bands, spin-polarised): 9.9 min on 16 vCPUs (AMD EPYC).", "Together these used 4.9 vCPU-hours."]}}